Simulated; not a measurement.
{"formula": "FrPbF3", "space_group": "R3c", "property": "relaxed structure and formation energy", "method": {"name": "r²SCAN", "program": "dft", "known_error": "On oxides and halides in our tests, it missed measured formation enthalpies by 0.07 eV per atom and volumes by 1% on average."}, "notes": ["The values with spin–orbit coupling rest on a further run, with no atom moved. All the others leave it out. In our tests on four compounds of Pb, formation energies lay 0.12 eV per atom below measured enthalpies on average without the coupling, and 0.03 below with it.", "The hull is built from a list of measured and predicted phases of these elements, in the same method. Most of those were relaxed by a learned potential and then loosely by DFT, which in a few left the potential's cell as it was.", "The formation energy is relative to bcc Fr (a calculated form, as the solid has never been made), fcc Pb and F₂ molecules.", "Nearly all the compounds of Fr from which the hull is built are copies of like elements' compounds, so a missing competing phase is likelier than usual.", "Francium has no stable isotope, so this crystal is radioactive.", "Without spin–orbit coupling, the gap in r²SCAN of a halide of Tl or Pb is typically about 10% too narrow.", "With spin–orbit coupling a gap in r²SCAN is usually too narrow, so it needn't be nearer the real one than the gap without."], "caution": "Some of these results are doubtful; see the notes after them.", "structure": {"cell": {"a": 6.931, "c": 16.369}, "sites": [["Fr", "6a", 0, 0, 0], ["Pb", "6a", 0, 0, 0.2488], ["F", "18b", 0.0332, 0.4797, 0.005]], "relaxed_in": "r²SCAN", "before_relaxation": {"source": "a guess, made by putting other elements into another crystal's structure, with its cell estimated from like compounds, by learned potentials and a fit to DFT's volumes", "space_group": "R3c", "cell": {"a": 6.988, "c": 16.442}, "sites": [["Fr", "6a", 0, 0, 0], ["Pb", "6a", 0, 0, 0.2501], ["F", "18b", 0.0303, 0.4625, 0.0081]]}}, "values": {"formation_energy_eV_per_atom": -2.677, "energy_above_hull_meV_per_atom": 0, "band_gap_eV": 3.82, "gap_is_direct": true, "least_direct_gap_eV": 3.82, "density_g_per_cm3": 7.13, "volume_Å3_per_atom": 22.7, "magnetic_order": "none", "formation_energy_with_spin_orbit_eV_per_atom": -2.607, "band_gap_with_spin_orbit_eV": 2.78, "least_direct_gap_with_spin_orbit_eV": 2.8, "dimensions_of_bonding": 3, "is_polar": true, "nearest_neighbours_Å": {"Pb–F": 2.34, "Fr–F": 3.21}, "neighbours": {"Fr": "12 F at 3.21 to 3.73 Å [FrF₁₂ cuboctahedron]", "Pb": "6 F (3 at 2.34 and 3 at 2.55 Å) [PbF₆ octahedron, angles 85 to 98°]", "F": "2 Pb at 2.34 and 2.55 Å (165° apart) and 4 Fr at 3.21 to 3.73 Å"}, "lowest_mixture_of_other_formulas": [{"formula": "Fr4Pb3F10", "space_group": "I4/mmm", "share_of_atoms": 0.85, "formation_energy_eV_per_atom": -2.686, "structure_is_by_analogy": true}, {"formula": "PbF2", "space_group": "Fm-3m", "share_of_atoms": 0.15, "formation_energy_eV_per_atom": -2.557, "structure_is_from": "the Materials Project"}], "energy_above_that_mixture_meV_per_atom": -11}, "notes_on_the_results": {"notes": ["DFT reaches this structure both by itself and after a learned potential has taken the relaxation's first steps. No distortion of lower symmetry was looked for, except any that an order of spins or orbitals brings, so the crystal may be unstable against one.", "Through its 6 F, Pb shares corners with 6 Pb (Pb–F–Pb 165°). That count leaves out Fr.", "Another structure of this formula, one built by analogy with a form of CsPbF₃, in space group Pm-3m, lies 3 meV per atom above the crystal, which counts as a tie, and has nearly the same volume.", "The relaxed crystal is itself among the listed phases, one built by analogy with a form of CsPbF₃.", "No moments survive from a start with parallel spins.", "The band gap is direct, at Γ."]}, "run_times": {"relaxation_and_ground_state": ["The learned potential PET-MAD, first guess at the structure, which DFT may not use (10 atoms): 8 s on 4 vCPUs (AMD EPYC).", "r²SCAN single point, 4 runs (10 atoms): from 12 s (3×3×3 k-mesh) to 47 s (50 k-points, spin-polarised) on 4 vCPUs (Intel Xeon), summing to 1.9 min.", "r²SCAN relaxation, 2 runs (10 atoms): 44 s (3×3×3 k-mesh, 5 steps) and 2.7 min (50 k-points, 13 steps) on 4 vCPUs (Intel Xeon).", "r²SCAN single point with band energies, 2 runs (10 atoms, 50 k-points): 14 s (bands at 3 k-points) and 35 s (bands at 32 k-points) on 4 vCPUs (Intel Xeon).", "r²SCAN+SOC single point with band energies (10 atoms, 3×3×3 k-mesh, bands at 7 k-points): 81 s on 4 vCPUs (Intel Xeon).", "r²SCAN+SOC single point with band energies (10 atoms, 3×3×3 k-mesh, with a search for the band edges over many further k-points): 84 s on 16 vCPUs (Intel Xeon).", "Together these used 53 vCPU-minutes."]}}